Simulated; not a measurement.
{"formula": "MgSiTeO6", "space_group": "P-31c", "property": "surface energy and band edges", "of": {"face": "(1 0 -1 0)", "termination": "SiO2 (out of SiTeO2), with 2 O at 1.19 Å, Te (out of SiTeO2) at 1.35 Å and 2 O at 2.67 Å beneath it as cut"}, "method": {"name": "r²SCAN on a slab, with HSE06 for the band edges that are marked so", "program": "dft", "known_error": "In our tests on ten faces, ionisation energies were on average 0.4 eV off in HSE06 and 0.8 in r²SCAN, and up to 1.1 and 1.7 too low (MgO), and seven faces' affinities 0.3 and 0.4 eV off on average, and up to 0.9 and 1.2; the surface energy is untested."}, "notes": ["The band edges are the crystal's own, and leave out the face's states in the gap.", "The cut isn't flat, but goes round some atoms.", "The cut breaks 9.1 Mg–O (2.15 Å) and 9.1 Si–O (1.79 Å) bonds per nm², for the two new faces together.", "The slab is bare and stoichiometric. A learned potential (PET-OMat) chose its cut and starting positions, from which r²SCAN relaxed it, with its middle held. A reconstruction may have been missed.", "The values leave out spin–orbit coupling.", "The remaining notes are on the crystal's structure and ground state.", "The gap in r²SCAN is typically 20 to 30% too narrow, by our tests."], "caution": "Some of these results are doubtful; see the notes after them.", "structure": {"cell": {"a": 4.851, "c": 9.052}, "sites": [["Mg", "2b", 0, 0, 0], ["Si", "2c", "1/3", "2/3", 0.25], ["Te", "2d", "2/3", "1/3", 0.25], ["O", "12i", 0.0199, 0.3707, 0.1381]], "relaxed_in": "r²SCAN", "starting_structure": "a calculated one from the Alexandria database", "slab": {"atoms": 90, "thickness_A": 21.0, "surface_cell": {"a": 4.85, "b": 9.05, "gamma": 90.0}}}, "values": {"surface_energy_J_per_m2": 1.62, "ionisation_energy_eV": 6.56, "electron_affinity_eV": 2.53, "ionisation_energy_hse06_eV": 7.41, "electron_affinity_hse06_eV": 2.2, "gap_at_face_eV": 1.34, "filled_surface_states_above_valence_top_eV": 0.73, "empty_surface_states_below_conduction_bottom_eV": 1.95, "tensile_surface_stress_averaged_over_directions_N_per_m": -1.8, "outer_atoms_move_out_from_slab_middle_A": {"O": 0.11, "Si": -0.45}}, "ground_state": {"method": "r²SCAN", "program": "dft", "energy_above_hull_meV_per_atom": 49, "magnetic_order": "none"}, "notes_on_the_results": {"notes": ["The face's states suggest that broken Si–O bonds are left dangling, and a face that rebonds can have a far lower energy and other band edges."]}, "run_times": {"this_property": ["The learned potential PET-OMat, first guess at the structure, which DFT may not use (18 atoms): 8 s on 4 vCPUs (Intel Xeon).", "The learned potential PET-OMat, screening and relaxations of candidate slabs, 3 runs (at most 128 atoms): from 1.8 min (1 face) to 12 min (14 faces) on 16 vCPUs (AMD EPYC), summing to 18 min.", "r²SCAN relaxation in a fixed cell, 6 runs (8 k-points, cell with vacuum): from 18 s (54 atoms, 7 steps) to 87 s (108 atoms, 5 steps) on 16 vCPUs (Intel Xeon), summing to 5.4 min.", "r²SCAN single point, 9 runs: from 10 s (36 atoms, 45 k-points) to 50 s (108 atoms, 15 k-points, cell with vacuum) on 16 vCPUs (Intel Xeon), summing to 3.9 min.", "r²SCAN single point, 3 runs: from 7 s (18 atoms, 80 k-points) to 13 s (54 atoms, 6 k-points, cell with vacuum) on 4 vCPUs (AMD EPYC), summing to 27 s.", "r²SCAN single point with band energies, 3 runs (cell with vacuum): from 55 s (90 atoms, 15 k-points, bands at 22 k-points) to 2.0 min (108 atoms, 15 k-points, bands at 29 k-points) on 16 vCPUs (Intel Xeon), summing to 4.7 min.", "r²SCAN single point with band energies, 2 runs (18 atoms, bands at 1 k-point): 4 s (32 k-points) and 4 s (48 k-points) on 4 vCPUs (AMD EPYC).", "HSE06 single point with band energies (18 atoms, 32 k-points, bands at 2 k-points): 22 s on 16 vCPUs (AMD EPYC).", "HSE06 single point, 3 runs (cell with vacuum): from 85 s (72 atoms, 3 k-points) to 2.1 min (54 atoms, 6 k-points) on 16 vCPUs (Intel Xeon), summing to 5.3 min.", "Together these used 10 vCPU-hours.", "These runs were for 3 cuts of its faces together."]}}